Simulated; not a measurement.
{"formula": "V2W3Mo3", "space_group": "Immm", "property": "Bader charges", "method": {"name": "r²SCAN, with Bader's analysis of the density", "program": "our DFT code", "known_error": "In our tests on over 100 crystals, our DFT code's and VASP's mean charges of an element differed by 0.01 e in the median, and by about 0.3 e at most, in perchlorates, where our DFT code's match a calculation with all the electrons."}, "notes": ["Sites are numbered by element in the order of the structure's list, and are given only where an element's atoms differ by 0.05 e or more.", "A Bader charge is not an oxidation state: in a salt it's usually smaller, and in an alloy it also counts how the atoms share the space.", "Our own script averages the atoms' charges, and gives any maximum of the density on a bond between two like atoms of a non-metal or metalloid to those atoms.", "Electrons between the atoms, as in an electride, count as an atom's unless the density has a maximum there.", "The values leave out spin–orbit coupling."], "structure": {"cell": {"a": 3.118, "b": 4.452, "c": 17.449}, "sites": [["V", "4i", 0, 0, 0.2491], ["W", "2a", 0, 0, 0], ["W", "4j", 0.5, 0, 0.3716], ["Mo", "2c", 0.5, 0.5, 0], ["Mo", "4j", 0.5, 0, 0.1283]], "relaxed_in": "r²SCAN", "starting_structure": "a calculated one from the Alexandria database"}, "values": {"mean_charges_e": {"V": 0.62, "W": -0.29, "Mo": -0.12}, "charges_of_unlike_sites_e": {"W1": -0.06, "W2": -0.41, "Mo1": 0.05, "Mo2": -0.21}, "mean_basin_volumes_Å3": {"V": 11.3, "W": 17.2, "Mo": 15.6}}, "ground_state": {"method": "r²SCAN", "program": "our DFT code", "energy_above_hull_meV_per_atom": 38, "magnetic_order": "none"}, "run_times": {"this_property": ["Our DFT code, r²SCAN single point with Bader charges (8 atoms, 768 k-points): 54 s on 4 vCPUs (AMD EPYC)."]}}